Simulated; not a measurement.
{"formula": "RbNaI2", "space_group": "R-3m", "property": "spin–orbit splittings at the band edges", "method": {"name": "r²SCAN with spin–orbit coupling", "program": "dft", "known_error": "In our tests on 11 semiconductors with no atom heavier than tellurium, r²SCAN's split-off energies were typically 5% under the measured ones (in Carrier and Wei, arXiv:cond-mat/0403409), while its gaps are usually too narrow, and its spin splittings have had only one test against measurement (Sakano et al., arXiv:1205.3005)."}, "notes": ["The bands, and so the gap, were made self-consistent with spin–orbit coupling, with no atom moved.", "The crystal has an inversion, which with time reversal keeps every level twofold, so no band's spins are split.", "The remaining notes are on the crystal's structure and ground state.", "The gap of a halide in r²SCAN+rVV10 is typically 25 to 35% too narrow, by our tests.", "With spin–orbit coupling a gap in r²SCAN+rVV10 is usually too narrow, so it needn't be nearer the real one than the gap without."], "values": {"r²SCAN_gap_without_the_coupling_eV": 4.4, "r²SCAN_gap_with_the_coupling_eV": 4.08, "valence_top_at": "Γ", "conduction_bottom_at": "Γ", "valence_spin_splitting_meV": 0, "valence_spin_splitting_coefficient_α_eV_Å": 0, "conduction_spin_splitting_meV": 0, "conduction_spin_splitting_coefficient_α_eV_Å": 0}, "structure": {"cell": {"a": 4.786, "c": 24.253}, "sites": [["Rb", "3a", 0, 0, 0], ["Na", "3b", 0, 0, 0.5], ["I", "6c", 0, 0, 0.2382]], "relaxed_in": "r²SCAN+rVV10", "starting_structure": "a calculated one from the Alexandria database"}, "ground_state": {"method": "r²SCAN+rVV10", "program": "dft", "energy_above_hull_meV_per_atom": 18, "magnetic_order": "none"}, "notes_on_the_results": {"notes": ["Without the coupling, the valence edge at Γ has three levels within 1.0 meV. With it, the second pair of levels there lies under 1 meV lower than the first, and the third 355 meV lower. The closest fit to one threefold level has a split-off energy of 355 meV. That doesn't count as a value, since without the coupling another level lies 332 meV lower, and the coupling here may be strong enough to mingle the two.", "Without the coupling, the conduction edge isn't a threefold level that lies clear of the other bands, so it gets no split-off energy."]}, "run_times": {"this_property": ["r²SCAN single point, 2 runs (4 atoms): 6 s (256 k-points) and 8 s (64 k-points) on 4 vCPUs (Intel Xeon).", "r²SCAN single point with band energies, 2 runs (4 atoms, 64 k-points): 6 s (bands at 48 k-points) and 6 s (bands at 3 k-points) on 4 vCPUs (Intel Xeon).", "r²SCAN+SOC single point with band energies (4 atoms, 64 k-points, with a search for the band edges over many further k-points): 4 s on 16 vCPUs (Intel Xeon).", "Together these used 2.8 vCPU-minutes."]}}